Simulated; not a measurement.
{"material": "amorphous SiO₂/largely crystalline HfO₂ with an oxide layer of 75% Ga and 25% Nb", "family": "dipole layers between amorphous silica and largely crystalline hafnia", "design": {"dopant": "Nb", "codopant": "Ga", "share": 75}, "added_cations_1e14_per_cm2": {"Ga": 5.44, "Nb": 1.81}, "method": "Learned potentials made this structure. NEP89 quenched the two films, and PET-MAD relaxed them, and then, with every mass set to 25 u, melted the middle of the stack at 5000 K, held it at 3200 K for 4.5 ps, cooled it to 1400 K in 9 ps and then to 100 K, and relaxed it. r²SCAN at 500 eV (PAW, Γ point, dipole correction) then relaxed it for up to 12 steps, towards 0.12 eV/Å. Atoms tagged 0 stayed where the potentials put them, and those tagged 2 moved as one body. The undoped stacks' and crystalline oxides' values were calculated beforehand in the DFT code, with the same PAW files. A threshold shift is the vacuum step of a blank, which is the same stack with a layer of HfO₂, less this stack's.", "check_against_measurements": "This method missed its check: for six elements, differences between mean shifts were 0.32 V off, where 0.25 was allowed and predicting no change gives 0.44. That supports a large change's direction, and not its size. The other quantities are unchecked. No measured shift was compared for Ga. No measured shift was compared for Nb.", "limits": "There is no silicon channel, gate metal or fixed charge, and the layer was put at the interface by hand. The potentials have no explicit long-range electrostatics. PET-MAD's energies favour large dipoles more than r²SCAN's do, so it probably exaggerates differences between layers. The slab's free faces can set its gap. The melt's height is fixed by an assumed volume for each oxide, which the added thickness mostly repeats.", "note": "This is one small glass. Its step scatters from glass to glass by 0.6 to 1.2 V, depending on the layer, so only the mean of many is a prediction. A state's shares are as the DFT code divides it among the atoms, and another division would give other shares.", "zero_of_the_shifts": "The blank only adds HfO₂ to HfO₂, which should shift nothing, yet its vacuum step lies 0.26 ± 0.05 V from that of the stack with no layer, for an unknown cause. So the zero of these shifts is unsure by about that much, and those from the blank were mostly more negative than the measured ones.", "threshold_shift_of_all_cells_V": {"mean": 0.107, "standard_error": 0.062, "cells": 126, "mean_from_the_stack_with_no_layer": 0.369}, "r2SCAN": {"vacuum_step_hafnia_less_silica_eV": -2.3, "slab_gap_eV": 3.235, "highest_filled_state_shares": {"O": 0.94, "Si": 0.01, "Hf": 0.05, "Nb": 0.0, "Ga": 0.0}, "lowest_empty_state_shares": {"O": 0.31, "Si": 0.01, "Hf": 0.04, "Nb": 0.6, "Ga": 0.04}, "threshold_shift_V": 0.8, "largest_force_left_eV_per_angstrom": 0.058, "dopants": {"Ga": {"effective_coordination_number": 4.1, "oxygen_bond_angstrom": 1.862, "share_of_its_oxygens_on_Si": 0.32, "share_of_its_oxygens_on_Hf": 0.55}, "Nb": {"effective_coordination_number": 4.07, "oxygen_bond_angstrom": 1.886, "share_of_its_oxygens_on_Si": 0.12, "share_of_its_oxygens_on_Hf": 0.38}}, "Si_O_Si_bridges": 42, "oxygens_on_one_Si": 12, "O_O_bonds": 0}, "structure_from_the_learned_potentials": {"cell_angstrom": [10.5, 10.5, 29.0], "elements": "O Si O O O O Si O O O Si O O O Si O O Si O Si O Si O O O Si O Si Si O Si Si O O O O Si O O O O O Si O O O O O Si Si Si Si O O O O O O O O Si O O Si Si Si O O Si O Si O O Hf O Hf Hf Hf Hf O Hf O Hf Hf O O Hf O Hf O Hf O Hf O O Hf O O O Hf O Hf O O O O O O O O O O Hf O O O O O O O O O O O Hf Hf Hf O Hf O O Hf O O O O Hf O Hf O Hf O O O O Nb Ga O O O O O O O Ga O O O O O Ga O Ga Ga Ga Nb", "tags": "0101000010011010010001010111010000100011110111101101010110111110100100111122112212211212121122221111122122211221212221111222122111121211122221211111111111111111111111", "positions_angstrom": [[2.121, 7.28, 5.371], [6.473, 8.243, 10.093], [10.264, 1.556, 8.105], [6.604, 2.476, 14.924], [2.691, 8.242, 7.86], [8.355, 8.876, 6.925], [4.831, 10.38, 6.254], [0.05, 10.174, 6.145], [7.529, 1.364, 10.945], [6.27, 8.581, 8.493], [0.687, 0.964, 6.882], [0.432, 7.854, 12.402], [1.588, 2.53, 9.908], [10.127, 7.461, 5.742], [1.774, 7.971, 11.49], [0.096, 8.623, 8.157], [5.405, 4.219, 6.52], [6.152, 5.392, 10.105], [1.073, 3.748, 7.71], [0.381, 2.865, 8.865], [3.674, 9.359, 5.676], [9.784, 3.999, 11.45], [3.021, 3.514, 5.847], [7.389, 9.278, 10.996], [0.8, 4.905, 5.387], [7.108, 2.897, 11.247], [8.364, 3.541, 12.089], [7.41, 1.105, 14.778], [0.868, 6.426, 5.954], [6.935, 3.956, 10.017], [1.425, 3.586, 6.135], [3.498, 0.993, 8.477], [4.831, 1.484, 5.78], [4.603, 10.494, 7.847], [5.036, 8.18, 10.797], [6.742, 6.724, 6.763], [9.913, 8.779, 6.695], [4.023, 2.496, 8.079], [3.584, 0.778, 10.044], [3.124, 3.762, 11.725], [7.744, 7.802, 15.868], [10.082, 5.531, 11.852], [6.857, 8.356, 7.007], [5.189, 5.324, 11.416], [3.0, 7.462, 12.547], [9.831, 3.682, 9.833], [5.691, 2.854, 12.025], [1.055, 6.288, 7.573], [4.62, 4.067, 12.294], [10.448, 6.473, 13.118], [1.317, 7.613, 8.463], [7.909, 6.393, 14.992], [0.813, 2.128, 5.732], [1.541, 7.249, 10.044], [2.126, 0.716, 7.624], [9.17, 2.013, 17.597], [2.197, 1.353, 12.184], [6.137, 9.443, 6.011], [9.461, 10.421, 12.204], [2.044, 9.502, 11.134], [3.071, 0.214, 11.458], [0.496, 3.213, 12.179], [5.836, 1.422, 18.421], [5.452, 5.758, 7.134], [7.868, 0.063, 11.878], [3.242, 7.932, 6.342], [4.287, 6.706, 6.527], [7.11, 6.715, 10.204], [4.372, 2.923, 6.536], [5.309, 5.519, 8.74], [1.885, 2.758, 11.495], [9.033, 6.673, 13.906], [4.249, 9.651, 19.893], [5.85, 4.216, 15.431], [2.469, 3.362, 21.608], [4.22, 4.776, 22.094], [6.142, 3.178, 19.47], [7.748, 0.59, 18.194], [4.219, 10.023, 22.108], [5.974, 5.888, 21.814], [7.803, 5.599, 18.052], [9.468, 3.358, 21.612], [0.719, 4.774, 22.094], [2.468, 8.249, 19.482], [2.218, 4.393, 18.219], [2.469, 0.636, 21.812], [9.415, 8.403, 19.509], [4.218, 8.649, 23.579], [4.285, 0.25, 18.096], [7.716, 3.401, 23.567], [3.907, 5.57, 17.928], [5.592, 9.134, 17.655], [9.47, 2.107, 23.196], [2.469, 8.61, 21.624], [4.216, 3.404, 23.565], [0.72, 10.022, 22.108], [9.054, 1.501, 14.633], [9.557, 4.586, 18.115], [3.091, 1.572, 19.053], [0.693, 5.756, 18.424], [7.869, 1.962, 19.748], [7.721, 4.774, 22.098], [0.719, 6.208, 23.625], [1.025, 0.981, 17.124], [4.22, 0.965, 23.624], [5.967, 3.364, 21.61], [5.967, 8.611, 21.624], [7.694, 4.555, 19.96], [9.688, 7.137, 17.655], [0.72, 0.964, 23.626], [0.722, 3.402, 23.565], [0.713, 2.166, 19.681], [2.47, 7.355, 23.203], [3.75, 0.512, 16.125], [7.725, 6.208, 23.628], [9.469, 0.631, 21.817], [5.972, 0.636, 21.814], [0.648, 7.27, 19.807], [1.108, 6.058, 14.17], [7.181, 0.264, 13.384], [2.314, 6.905, 17.908], [9.471, 5.886, 21.81], [9.468, 8.607, 21.623], [4.22, 6.209, 23.623], [5.555, 7.827, 15.887], [7.718, 10.021, 22.11], [5.97, 2.112, 23.195], [7.748, 7.199, 19.456], [9.5, 3.167, 19.528], [3.896, 6.681, 15.806], [7.606, 9.732, 19.858], [2.47, 2.112, 23.194], [6.342, 6.18, 14.637], [2.468, 5.888, 21.809], [6.673, 3.962, 17.743], [4.178, 7.076, 19.622], [5.889, 8.141, 19.45], [7.72, 0.963, 23.629], [9.471, 7.354, 23.203], [0.72, 8.649, 23.579], [5.971, 7.357, 23.205], [0.761, 9.78, 19.948], [7.715, 8.648, 23.581], [4.328, 4.244, 19.742], [2.421, 8.754, 14.955], [10.342, 2.116, 16.052], [9.327, 8.567, 16.456], [10.353, 9.354, 15.238], [0.446, 3.704, 15.914], [4.22, 10.315, 12.454], [0.587, 4.622, 20.09], [9.254, 9.683, 17.929], [8.064, 5.143, 15.986], [2.444, 9.601, 17.878], [2.418, 3.235, 19.659], [5.88, 6.544, 17.72], [5.279, 8.551, 14.176], [4.388, 4.146, 16.671], [4.599, 4.328, 13.868], [1.092, 0.988, 14.644], [2.65, 6.971, 14.438], [7.352, 0.276, 16.172], [10.137, 0.05, 13.836], [4.635, 8.564, 12.505], [1.39, 0.662, 18.911], [2.094, 10.289, 15.829]]}, "structure_after_r2SCAN": {"cell_angstrom": [10.5, 10.5, 29.0], "elements": "O Si O O O O Si O O O Si O O O Si O O Si O Si O Si O O O Si O Si Si O Si Si O O O O Si O O O O O Si O O O O O Si Si Si Si O O O O O O O O Si O O Si Si Si O O Si O Si O O Hf O Hf Hf Hf Hf O Hf O Hf Hf O O Hf O Hf O Hf O Hf O O Hf O O O Hf O Hf O O O O O O O O O O Hf O O O O O O O O O O O Hf Hf Hf O Hf O O Hf O O O O Hf O Hf O Hf O O O O Nb Ga O O O O O O O Ga O O O O O Ga O Ga Ga Ga Nb", "tags": "0101000010011010010001010111010000100011110111101101010110111110100100111122112212211212121122221111122122211221212221111222122111121211122221211111111111111111111111", "positions_angstrom": [[2.121, 7.28, 5.371], [6.444, 8.155, 10.046], [10.264, 1.556, 8.105], [6.39, 2.26, 14.721], [2.691, 8.242, 7.86], [8.355, 8.876, 6.925], [4.831, 10.38, 6.254], [0.05, 10.174, 6.145], [7.415, 1.292, 10.755], [6.27, 8.581, 8.493], [0.687, 0.964, 6.882], [0.287, 7.8, 12.351], [1.551, 2.471, 9.9], [10.127, 7.461, 5.742], [1.65, 7.968, 11.472], [0.096, 8.623, 8.157], [5.405, 4.219, 6.52], [6.168, 5.354, 10.075], [1.073, 3.748, 7.71], [0.381, 2.865, 8.865], [3.674, 9.359, 5.676], [9.694, 3.921, 11.392], [3.021, 3.514, 5.847], [7.375, 9.181, 10.889], [0.8, 4.905, 5.387], [7.033, 2.815, 11.123], [8.291, 3.387, 12.025], [7.214, 0.905, 14.573], [0.868, 6.426, 5.954], [6.934, 3.919, 9.934], [1.425, 3.586, 6.135], [3.498, 0.993, 8.477], [4.831, 1.484, 5.78], [4.603, 10.494, 7.847], [4.998, 8.076, 10.724], [6.742, 6.724, 6.763], [9.913, 8.779, 6.695], [4.023, 2.496, 8.079], [3.526, 0.716, 10.035], [3.054, 3.832, 11.541], [7.523, 7.563, 15.723], [9.893, 5.483, 11.72], [6.857, 8.356, 7.007], [5.224, 5.282, 11.396], [2.881, 7.373, 12.446], [9.78, 3.64, 9.788], [5.59, 2.774, 11.856], [1.055, 6.288, 7.573], [4.547, 4.006, 12.151], [10.287, 6.386, 12.993], [1.317, 7.613, 8.463], [7.697, 6.19, 14.793], [0.813, 2.128, 5.732], [1.491, 7.252, 10.034], [2.126, 0.716, 7.624], [8.921, 1.739, 17.348], [2.248, 1.422, 12.2], [6.137, 9.443, 6.011], [9.389, 10.445, 11.983], [1.887, 9.531, 11.222], [2.995, 0.206, 11.46], [0.445, 3.218, 12.144], [5.566, 1.157, 18.15], [5.452, 5.758, 7.134], [7.793, 0.007, 11.682], [3.242, 7.932, 6.342], [4.287, 6.706, 6.527], [7.132, 6.659, 10.177], [4.372, 2.923, 6.536], [5.309, 5.519, 8.74], [1.843, 2.777, 11.463], [8.88, 6.56, 13.801], [3.97, 9.334, 19.64], [5.667, 3.993, 15.265], [2.174, 3.027, 21.33], [3.925, 4.442, 21.815], [5.854, 2.897, 19.186], [7.483, 0.304, 17.943], [3.924, 9.689, 21.829], [5.679, 5.554, 21.535], [7.542, 5.336, 17.818], [9.173, 3.024, 21.334], [0.424, 4.439, 21.815], [2.18, 7.94, 19.199], [1.971, 4.116, 17.982], [2.174, 0.302, 21.533], [9.157, 8.103, 19.239], [3.923, 8.315, 23.301], [4.037, -0.035, 17.868], [7.42, 3.066, 23.288], [3.623, 5.318, 17.64], [5.39, 8.892, 17.449], [9.175, 1.773, 22.917], [2.174, 8.276, 21.345], [3.921, 3.07, 23.286], [0.425, 9.687, 21.829], [8.85, 1.312, 14.464], [9.265, 4.311, 17.874], [2.841, 1.273, 18.837], [0.418, 5.448, 18.144], [7.582, 1.667, 19.486], [7.426, 4.439, 21.819], [0.424, 5.874, 23.346], [0.817, 0.763, 16.899], [3.925, 0.63, 23.346], [5.671, 3.029, 21.331], [5.672, 8.277, 21.346], [7.399, 4.256, 19.693], [9.446, 6.88, 17.4], [0.425, 0.629, 23.347], [0.427, 3.068, 23.286], [0.434, 1.867, 19.414], [2.175, 7.02, 22.925], [3.546, 0.294, 15.916], [7.43, 5.873, 23.349], [9.174, 0.296, 21.538], [5.676, 0.302, 21.535], [0.375, 6.952, 19.548], [0.941, 5.887, 14.005], [7.052, 0.105, 13.16], [2.002, 6.631, 17.607], [9.176, 5.552, 21.531], [9.172, 8.273, 21.344], [3.924, 5.875, 23.345], [5.368, 7.607, 15.711], [7.423, 9.687, 21.831], [5.675, 1.777, 22.916], [7.499, 6.904, 19.227], [9.216, 2.863, 19.252], [3.706, 6.461, 15.638], [7.324, 9.426, 19.598], [2.175, 1.778, 22.915], [6.138, 5.989, 14.422], [2.173, 5.554, 21.53], [6.424, 3.697, 17.469], [3.878, 6.78, 19.344], [5.623, 7.826, 19.21], [7.425, 0.628, 23.351], [9.176, 7.02, 22.925], [0.425, 8.315, 23.301], [5.676, 7.022, 22.926], [0.487, 9.472, 19.677], [7.42, 8.314, 23.302], [4.059, 3.945, 19.501], [2.212, 8.533, 14.788], [10.15, 1.922, 15.85], [9.127, 8.336, 16.214], [10.139, 9.174, 15.024], [0.214, 3.534, 15.792], [4.139, 10.222, 12.423], [0.304, 4.31, 19.81], [9.022, 9.431, 17.697], [7.836, 4.903, 15.748], [2.181, 9.336, 17.623], [2.148, 2.936, 19.392], [5.631, 6.273, 17.525], [5.14, 8.432, 14.066], [4.144, 3.886, 16.439], [4.42, 4.167, 13.728], [0.901, 0.817, 14.437], [2.496, 6.77, 14.267], [7.116, 0.021, 15.926], [9.96, -0.118, 13.644], [4.524, 8.468, 12.393], [1.14, 0.368, 18.674], [1.887, 10.094, 15.604]]}, "run_times": ["melt and quench of 2 cells with the learned potential PET-MAD, 64 runs (166 atoms): 2,062 to 4,913 s each on 4 vCPUs (AMD EPYC, Intel Xeon).", "r²SCAN relaxation, 128 runs (166 atoms): 105 to 1,262 s each on 16 vCPUs (AMD EPYC, Intel Xeon).", "HSE06 single point, 4 runs (166 atoms): 441 to 734 s each on 16 vCPUs (AMD EPYC)."]}